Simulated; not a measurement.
{"formula": "Mg6CdZnO8", "space_group": "P4/mmm", "property": "point defect", "of": {"defect": "V on Mg's site", "site": ["Mg", "1b", 0, 0, 0.5]}, "method": {"name": "r²SCAN supercell at one k-point, searched from several starting structures in PBEsol, relaxed in VASP, given its energies by single points in our DFT code, corrected for its size, and set against HSE06's band edges", "program": "VASP 6.6.1 for the supercells' structures, with our DFT code for their energies, our DFT code for the band edges and the permittivity, and pydefect 0.10.1 for the correction", "known_error": "Twenty-nine levels of Ti to Cu, nearly all in tetrahedral semiconductors, were 0.2 eV from measured ones on average, but both in gaps of over 3.5 eV were 0.8 too high; formation energies were 0.5 eV off for Schottky and Frenkel pairs, nearly all in halides, and a like calculation of neutral oxygen vacancies was 0.8 eV off. All those tests but the oxygen vacancies' had VASP's energies for the supercells, and not our DFT code's. The cells weren't relaxed again in our DFT code, which would usually change the energies only slightly. A capture's relaxation and emission peak are more sensitive to that."}, "notes": ["Where V has a partly filled d or f shell, its levels are less sure, since r²SCAN misplaces such a shell.", "The remaining notes are on the crystal's structure and ground state.", "The gap of an oxide of Zn, Cd, In or tetravalent Sn in r²SCAN is often half the real one."], "caution": "Some of these results are doubtful; see the notes after them.", "values": {"host_band_gap_eV": 2.96, "stable_charges": [2, 1, 0], "transition_levels": [{"charges": "+2/+1", "above_valence_band_eV": 0.58, "below_conduction_band_eV": 2.38}, {"charges": "+1/0", "above_valence_band_eV": 1.88, "below_conduction_band_eV": 1.08}], "formation_energy_with_fermi_level_at_valence_band_top_eV": {"+3": -0.83, "+2": -1.05, "+1": -0.47, "0": 1.42}, "formation_energy_with_fermi_level_in_mid_gap_eV": 1.01, "growth_for_these_energies": {"favours_the_defect": "most", "chemical_potentials_from_elements_at_0_K_eV": {"V": -3.25, "Mg": -3.43}, "in_equilibrium_with": ["the phases into which the crystal would decompose, in its place", "elemental Cd", "solid CdO from the Materials Project", "solid MgO from the Materials Project", "solid Mg₃V₂O₈ from the Materials Project"]}, "unpaired_electrons": {"+2": 1, "+1": 2, "0": 3}, "capture_of_a_carrier": {"charge_before": 0, "captures": "hole", "zero_phonon_line_eV": 1.88, "relaxation_energy_eV": null, "mean_phonon_energy_meV": null, "huang_rhys_factor": null, "classical_barrier_to_nonradiative_capture_eV": null, "emission_peak_if_radiative_eV": null, "emission_width_at_300_K_eV": null}}, "structure": {"cell": {"a": 4.32, "c": 8.57}, "sites": [["Mg", "1a", 0, 0, 0], ["Mg", "1b", 0, 0, 0.5], ["Mg", "4i", 0, 0.5, 0.2565], ["Cd", "1c", 0.5, 0.5, 0], ["Zn", "1d", 0.5, 0.5, 0.5], ["O", "2e", 0, 0.5, 0.5], ["O", "2f", 0, 0.5, 0], ["O", "2g", 0, 0, 0.25], ["O", "2h", 0.5, 0.5, 0.2651]], "relaxed_in": "r²SCAN", "starting_structure": "a calculated one from the Materials Project"}, "ground_state": {"method": "r²SCAN", "program": "our DFT code", "energy_above_hull_meV_per_atom": 79, "magnetic_order": "none"}, "notes_on_the_results": {"notes": ["Charges from +3 to −1 were calculated, in a supercell of 80 atoms whose images lie 9.6 Å apart. There, at one mean-value k-point, away from Γ, VASP relaxed 28 defect structures with PBEsol, and then, with r²SCAN, the best at each charge that the defect held. A relaxation stops, often at its first step in the second functional, once it is predicted to gain under 4 meV more in the first or 8 meV in the second, and that gain is counted. One that runs out of steps may have up to 50 meV left. The size correction (after Kumagai and Oba) uses a static permittivity of 12.9 to 15.3 by axis. Of three sites it is on the one that is lowest at a charge of +3, by 0.16 and 0.45 eV in PBEsol. Its other charges were started only there, and on another site its levels may differ.", "Aligned by the mean electrostatic potential, HSE06's valence-band top lies 0.78 eV below r²SCAN's, and its conduction-band bottom 0.14 eV above r²SCAN's, whose gap is 2.04 eV with the supercell's settings. Unless it is said below, a deep level stays put while those edges move, so its depth changes by that edge's shift.", "The formation energies and levels are from single points in our DFT code with r²SCAN, at the same k-point, on the structures that VASP relaxed: the perfect cell's and the defect's at charges of +3, +2, +1, 0 and −1. The elements' energies are our DFT code's too, as the chemical potentials are. The structures, the spins, the orbitals that decide which states count and the relaxation that follows a capture are VASP's. So are r²SCAN's own gap and band edges above.", "At a charge of +2, with one unpaired electron and 85% of the atoms' spin on one V, it has 6 O at 1.91 to 2.05 Å, where Mg had 6 O at 2.15 Å. At a charge of +1, with two unpaired electrons and 96% of the atoms' spin on one V, it has 6 O at 2.07 to 2.15 Å, where Mg had 6 O at 2.15 Å. At a charge of 0, with three unpaired electrons and 97% of the atoms' spin on one V, it has 6 O at 2.20 Å, where Mg had 6 O at 2.15 Å.", "These energies put the crystal 79 meV per atom above its competing phases of other formulas, so it is taken as level with them, which narrows the chemical potentials' range or fixes them.", "At a charge of 0 the defect can capture a hole from the valence-band top, which frees 1.88 eV. The energy that the atoms then give to phonons is uncertain, since before they move the captured carrier may lie partly in a band, so it isn't given, and nor is what follows from it. Any error in HSE06's gap passes into these energies. Transitions within V's own d or f shells weren't calculated.", "With the Fermi level at the valence-band top, the formation energy is 7.95 eV at a charge of −1. By these runs that charge is never stable, and in a larger cell the defect may not keep it.", "O₂ is taken as no richer than at 1000 K and 1 bar, and all else is at 0 K. With the Fermi level less than 0.53 eV above the valence-band top its energy is below zero, so it would form until it had pushed the Fermi level back. No growth is in equilibrium with so unstable a crystal. Its own atoms' chemical potentials are on average 0.08 eV higher than those that are used, and one element's may be many times that, which would shift the formation energies, but not the levels.", "At a charge of +3, where it isn't stable, the last carriers may be the band's own, which only so small a cell holds near the defect. The level (+2/+1) lies inside r²SCAN's own valence band, and would leave the gap if it moved with that edge to HSE06's. Only the nearest neighbours are listed, so longer bonds may be left out. HSE06 often makes so wide a gap too narrow, by a few tenths of an eV or, in the widest, by over 2 eV, so levels may lie further from one edge or both than is given, and one just inside the true gap may be missed. The edges' error also passes into the formation energies of charged states, and of those with a shallow or localised carrier.", "Another form of this crystal is 1 meV per atom lower, so this one may be unstable to a distortion that this supercell can't hold."]}, "run_times": {"this_property": ["Our DFT code, r²SCAN single point (16 atoms, 64 k-points): 8 s on 4 vCPUs (Intel Xeon).", "Our DFT code, HSE06 single point (16 atoms, 64 k-points): 21 s on 16 vCPUs (Intel Xeon).", "Our DFT code, r²SCAN single point with band energies (16 atoms, 128 k-points, bands at 4 k-points): 10 s on 4 vCPUs (Intel Xeon).", "Our DFT code, r²SCAN DFPT Γ-point phonons, permittivity and Born charges with their ground state (16 atoms, 64 k-points, further k-points of its own for the field's response): 37 s on 16 vCPUs (AMD EPYC).", "pydefect, finite-size charge corrections, 31 runs: 1 to 4 s each on 4 vCPUs, summing to 74 s.", "Our DFT code, r²SCAN single point, 6 runs (80 atoms, 1 k-point): from 6 s to 1.8 min (spin-polarised, charged cell) on 4 vCPUs (Intel Xeon), summing to 4.6 min.", "Its runs, timed or not, include those on the perfect crystal, and any on an element, but not those behind its hull of competing phases."]}}